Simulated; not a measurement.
{"film": "Mo", "face": "Mo(111)", "precursor": "Mo(CO)6", "co_reactants": ["CH3OH"], "about": "A calculated cycle of thermal atomic layer deposition (ALD), in growth on one face of the film itself, so it says nothing of nucleation on another material. Its values are calculated, and use a measurement only where they say so. The precursor and the process may never have been tried, and volatility wasn't calculated. * marks an adsorbed species, (g) a gas and (s) a solid. Formulas show which atoms are joined, and no multiple bonds.", "caveat": "In rev-vdW-DF2's tests of this slab with Cl, CO and an adatom, a finer k-mesh than the energies' moved an energy of adsorption by up to 0.03 eV (1.5%), a wider cell (where the site was the same) by 0.010 eV (0.6%), and more held layers by 0.06 eV (3.7%), where the percentages are of those energies' mean size.", "series": ["Thermal ALD on Mo(111) with CH3OH, in which the metal's precursor changes", "Thermal ALD on Mo(111) from Mo(CO)6, in which the co-reactant changes", "Thermal ALD from Mo(CO)6 and CH3OH, in which the film or its face changes"], "conditions": "Mo(CO)6 at 10 Pa for 2 s, then CH3OH at 100 Pa for 10 s, each followed by 5 s in vacuum.", "method": {"slab": "The slab was cut from the crystal at rev-vdW-DF2's lattice (a = 3.149 Å), and is 9.7 Å thick, with its lowest 50% of atoms held. In rev-vdW-DF2 its surface energy is 8% above that of the lowest face that was tried, (110).", "dft": "Plane-wave PAW DFT in our DFT code. Each adsorbed fragment and each step was calculated alone on a slab about 11 to 14 Å wide. Learned potentials proposed poses and paths, and rev-vdW-DF2 gave the structures and the adsorbates' harmonic vibrations. r²SCAN+rVV10, optB88-vdW and RPBE are single points on those. optB88-vdW is close kin to rev-vdW-DF2, so their agreement shows little. RPBE has no dispersion, and can leave a molecule unbound on those structures, which acts as a false barrier to its landing, so its kinetics means little for bulky precursors.", "network": "The steps were listed by rule: the loss of each ligand, the scissions of small fragments, chosen transfers of H and of ligands, and the ways to volatile products. A step outside that list may be faster. A metal complex or silane that any of our cycles doses is taken only in the pose in which it lands, even where a step makes it on the face. Some have a form that is lower by 0.2 to about 2 eV, so such a step can be far too slow. No step here joins C* to C2*, which can matter. ", "rates": "Harmonic transition-state theory, on the adsorbates' own modes less a saddle's lowest, with those under 50 cm⁻¹ raised to that, and ideal gases with their full entropy. There's no tunnelling, and equivalent paths count once. Diffusion and a molecule's landing in its adsorbed state are assumed to have no barrier. An atom joins or leaves a solid, with no barrier, as a bare adatom. On a flat face a lone one usually lies well above the solid, so the last ligand may leave more easily at a real step or island. A metal atom can also do so with one of the face's O, as at a kink, and in a further run with one halogen. Either can give etching, which may or may not be real. Where DFT's layers of a compound film's own elements, or of Al or Zn, gather into islands, atoms also pass straight between those and the solids, which can speed etching as well as growth, though a step's values are a lone adatom's. Other atoms first have to leave theirs.", "simulation": "Our own mean-field rate equations, with 15 sites a nm² and nothing fitted to measurements, ran from the clean face for up to 100 cycles. Residues can go on building up for thousands, so even a growth that isn't marked as still changing may later fall, or stop. By-products never return, one with a metal, Si or B but no C or H leaves no faster than its vapour pressure in that functional allows (where it isn't also a reactant, and the calculated solids and 100 Pa of O2 can make it up; RPBE's is often many powers of ten above the others', and can give false etching), and the face keeps its structure. In a cycle, residues stay on top and block the face, and a solid that their chemical potentials favour is only noted. The precursor was also run by itself, on the steps that all its cycles on this face share, and once more with its metal's carbides, nitrides, oxides and phosphides free to grow and one atomic layer of the film within reach. Any carbon of its own can also become graphite, with no barrier, in a third such run, and in no other. In those three its own O, and its N except on a nitride, are crowded as its other fragments are. No other solid has a surface of its own, so the model can miss the growth of an oxide that ends a real window. The cycles ended sooner only where they repeated exactly, or were very slow to integrate. Any others are marked as still changing if their deposit varied by over 5% plus 0.005 atoms a nm² in the last 30, unless they swing. A swing's mean can depend on the time steps. Bare foreign adatoms that are under 1e-20 a site name no solid, unless the face also holds islands of them, or bare carbon chains.", "crowding": "A fragment's binding weakens as in DFT's layers of it, or of one with the same two or more atoms other than H, and steeply beyond the densest, which a small cell can make too sharp for a large ligand. Any other, and NH3, is raised by the layer's spreading pressure times its van der Waals footprint, and if it's volatile by at most its binding. Any attraction in DFT's layers is left out, unless single atoms gather into islands. A gas with a calculated vapour pressure counts as volatile above 1e-4 Pa, a sharp switch that can itself start or stop the growth. Only this cycle's own layers lend their curves, so another cycle on this face may crowd the same fragment differently. A molecule that may lie on top of the layer takes almost no room, so one that evaporates slowly can pile up past a layer. A metal complex's saddle is raised as its reactants are, and any other by the mean of its two sides. There are no hydrogen bonds between unlike species, so NH3 and H2O are hindered too much. In 5678 of our rev-vdW-DF2 calculations of a fragment or a saddle in a layer of another, made after this rule was chosen, the mean rise was 0.52 eV, and 0.80 eV by this rule, whose mean error was 0.50 eV (77% of the rises' mean size). 40% of those layers were of O, CO, Cl or F, and 75% on pure metals. A full layer can jam, since a step's products need their whole size in it, which can give a false lack of growth. Growth can be very sensitive to those sizes: making one residue 7% smaller cut one cycle's a hundredfold, and giving fragments that differ only in H their own sizes, in place of one, moved some onsets by over 200 K, in several functionals alike. The model also assumes that H crowds only H, that bare metal atoms crowd only each other, that a co-reactant's own O, N, halogen, Si, B, Al or Zn species crowd only each other (but for O beside a halide or oxide precursor), and that all the rest crowd each other. In DFT's layers those groups do crowd each other. The assumption stands in for a real layer's defects and for reactions on top of it, so the groups' amounts can add up to more than a real face holds. One further run has a single group."}, "checks_against_measurements": ["This model missed our pass mark against published processes (70% of each outcome right, and temperatures within 50 K, better than guessing their median and 75% in order). So did an earlier version, whose cases guided its changes. It ran at its own doses, on flat faces, and is fitted to no case, but wasn't built blind to any. Growth counted, self-limited or not, at any temperature that the paper tried, unless one foreign solid stayed favoured. The figures are rev-vdW-DF2's. Its new cases are too few for a pass. Of 6 processes that grew the metal, it grew it in 3, but all of those are just old cases with one more dose. In 6 that grew an oxide or a nitride, it grew no metal, but nothing else either. For 7 precursors, its temperatures of decomposition were a mean 219 K from the published ones (42% of the absolute temperature; +162 K with its sign), or 120 K (23%; +40 K) if their carbon can become graphite, against 85 K for guessing their median. Many of the published ones are only upper bounds, and one is disputed. On the old cases, which are no test of the changes, it grew the metal in 19 of the 24 that did (RPBE in 4, and rev-vdW-DF2 in 2 if every adsorbate crowds every other), and wrongly in 3 of the 11 that didn't. It was off by 78 K (16%; +58 K) in 18 lowest reported temperatures of growth, against 47 K for guessing, and by 267 K (50%; +255 K) in 8 of decomposition, or 126 K (24%; +37 K) with graphite, against 86 K. Temperatures outside 50 to 650 °C count as those ends, and without graphite 9 of the 15 precursors didn't decompose below 650 °C. Most of the processes that grew the metal burn the ligands of Ru, Rh or Ir, and none confirms the model's growth from a chloride, or of a silicide or an aluminide.", "The model also missed our pass mark on published processes for Co, Cu, Ni, Pt, W and four nitrides, with no silicide or aluminide among them. They were listed beforehand, but the model was then changed after runs on closely related cycles, and a few weren't calculated. In rev-vdW-DF2 it grew the metal in 13 of 15 that did (7 if every adsorbate crowds every other, and 4 in RPBE), though two of those were only a Cu precursor's own decomposition. The count stayed at 13 until more of nitrogen's steps were added, which made it 14, but that came after these results had been seen, so the gain is no test. It grew the metal in just 2 of 12 more that had been set aside as poorer tests. It grew a conducting nitride in 2 of 10 that did, and only from 450 °C. Of 28 that gave an oxide, another nitride or nothing, it wrongly grew the conductor in 11 (4 with that crowding), and nothing in 14. With O₂ or O₃ as the only co-reactant, all 12 processes of Co, Cu, Ni and W really gave oxides, but it gave the metal in 7. It was off by a mean 122 K (23% of the absolute temperature; +89 K with its sign) in 11 lowest reported temperatures of growth, most of all on the nitrides, against 79 K for guessing their median. In 11 temperatures of decomposition, many only bounds and none on Cu or Ni, it was off by 264 K (51%; +264 K), or 135 K (26%; +84 K) with graphite, against 66 K. Those figures count as 650 °C the 2 that didn't grow below that, and the 7 that didn't decompose (1 with graphite).", "Against the tabulated enthalpies of 26 whole reactions of 12 precursors (halides, carbonyls and RuO₄), for each molecule of precursor, the mean absolute error was 1.57 eV (47% of the mean size) in rev-vdW-DF2, 1.59 (47%) in r²SCAN+rVV10, 1.94 (57%) in optB88-vdW and 1.76 (52%) in RPBE. Every one was too far uphill in every method, so the methods' spread doesn't show this error. VASP repeated three of them in all but RPBE, and was a further 0.05 to 0.36 eV uphill (2% to 13% of the error). In rev-vdW-DF2, 93 differences between them of over 0.3 eV (5.1 on average) were 15% off, and 95% had the right sign. So rev-vdW-DF2 missed our pass mark (0.5 eV and 15%). For 3 that burn two precursors' ligands, the mean absolute error was 5.53 eV (8.9% of the mean size) in rev-vdW-DF2, 4.46 (7.1%) in r²SCAN+rVV10, 5.67 (9.1%) in optB88-vdW and 4.88 (7.8%) in RPBE. So rev-vdW-DF2 missed our pass mark (the same).", "Against 15 barriers of small molecules on Ru, Rh, Ir and NiAl, derived from measurements (three are those of functionals that match molecular beams, one of them RPBE), the mean absolute error was 0.41 eV (46% of the mean size) in rev-vdW-DF2, 0.50 (55%) in r²SCAN+rVV10, 0.35 (39%) in optB88-vdW and 0.16 (18%) in RPBE. On average rev-vdW-DF2 put the 7 from the gas 0.56 eV (77%) too low, the 5 splittings on the surface 0.29 eV (31%) too low and the 3 recombinations 0.28 eV (22%) too high. In rev-vdW-DF2, 29 differences between them of over 0.2 eV (0.87 on average) were 58% off, and 86% had the right sign. So rev-vdW-DF2 missed our pass mark (0.2 eV and 25%, with differences under 50% off and 85% right in sign). RPBE met it. Trends between faces are barely tested. No measured case had a halogen, a precursor or a large ligand, or was on Mo or a silicide.", "Against 9 binding energies of H, O and small molecules on Ru, Rh and Ir, derived from measurements, the mean absolute error was 0.33 eV (29% of the mean size) in rev-vdW-DF2, 0.49 (43%) in r²SCAN+rVV10, 0.33 (29%) in optB88-vdW and 0.29 (25%) in RPBE. In rev-vdW-DF2, all of them were too strong. RPBE's error is mostly that of NH₃ and two alkanes, which it binds too weakly or not at all. In rev-vdW-DF2, 7 differences between them of over 0.2 eV (0.61 on average) were 25% off, and 100% had the right sign. So rev-vdW-DF2 missed our pass mark (0.2 eV and 25%, with differences under 50% off and 85% right in sign). Trends between faces are barely tested. No measured case had a halogen, a precursor or a large ligand, or was on Mo or a compound."], "this_network": {"fragments": 39, "steps": {"with a saddle": 59, "dropped, since a fragment of theirs falls apart by itself": 1}, "layers": 10}, "how_steps_are_given": "Each functional's list is the reaction energy and the barrier (electronic, in eV), and log10 of the rate constant per second at 200, 300 and 400 °C. All are for the bare face, and count from reactants that lie apart, so crowding changes them. A rate is the constant times each reactant's coverage, and a landing's is for one site at its dose's pressure. The bonds and the prefactor are rev-vdW-DF2's, and the prefactor goes with the electronic barrier at 300 °C. The lists of fastest steps rank only scissions, chosen transfers and desorption, and not additions or most other reverse steps, which may be faster.", "cycle": {"simulation": "rev-vdW-DF2's at 225 °C", "outcome": "unlimited growth, with solid MoC favoured; the precursor by itself deposits more if its residues can form Mo2C", "its last cycle's balance for each Mo atom, to two figures, without traces but with side reactions, which an endless supply of gas can make huge": "Mo(CO)6(g) + 3.2 CH3OH(g) → Mo(s) + 9.2 CO(g) + 6.4 H2(g)", "route": "One closed route along that cycle's net flows, for one unit of Mo. Others run beside it, so its net reaction needn't be the balance. On balance this route takes up no CH3OH.", "net": {"reaction": "Mo(CO)6(g) → Mo(s) + 6 CO(g)", "electronic energy, and free energy at 200, 300 and 400 °C with each gas at 1 bar, in eV": {"rev-vdW-DF2": [5.08, 1.32, 0.61, -0.1], "r²SCAN+rVV10": [5.26, 1.5, 0.79, 0.09], "optB88-vdW": [5.06, 1.31, 0.59, -0.11], "RPBE": [4.55, 0.79, 0.07, -0.63]}, "agreement": "The functionals agree on the sign at 300 °C, where they differ by up to 0.72 eV, or 140% of its mean size.", "by_other_methods": {"about": "Enthalpy at 298 K, partly from measurement. The gases and the solid's free atoms are in each method, in Gaussians, with rev-vdW-DF2's vibrations. The atoms condense by their elements' measured enthalpies of sublimation (CRC Handbook, 2000), and a compound forms from its elements in rev-vdW-DF2. It has no spin–orbit coupling, whose lowering of a heavy atom would put deposition further downhill. No rate or simulation uses it. Against the tabulated enthalpies of 12 reductions of gaseous halides and oxides by H₂, the mean absolute error was 0.46 eV (20% of the mean size) in ωB97M-V, 0.55 (23%) in ωB97M(2) and 0.35 (15%) in CCSD(T). So ωB97M-V missed our pass mark (0.5 eV and 15%). On the 26 reactions by which the slabs' methods were checked, the mean absolute error was 0.72 eV (21% of the mean size) in ωB97M-V, 0.85 (25%) in ωB97M(2) and 0.32 (9.4%) in CCSD(T). On the 3 that burn ligands, the mean absolute error was 1.68 eV (2.7% of the mean size) in ωB97M-V, 1.68 (2.7%) in ωB97M(2) and 0.32 (2.1%) in CCSD(T) (on the 1 that gave a value). No scored case had Rh or Ir.", "enthalpy_at_25_°C_eV": {"CCSD(T)": 2.57, "ωB97M-V": 2.15, "ωB97M(2)": 3.05}}}, "doses": [{"dose": "Mo(CO)6", "sum": "Mo(CO)6(g) → Mo(s) + 6 CO(g)", "steps": [{"step": "Mo(CO)6(g) → Mo(CO)6*", "rev-vdW-DF2": [-4.41, 0.0, 3.7, 3.7, 3.6], "r²SCAN+rVV10": [-5.01, 0.0, 3.7, 3.7, 3.6], "optB88-vdW": [-4.12, 0.0, 3.7, 3.7, 3.6], "RPBE": [-1.82, 0.0, 3.7, 3.7, 3.6]}, {"step": "Mo(CO)6* → Mo(CO)5* + CO*", "rev-vdW-DF2": [-1.07, 0.09, 11.8, 11.9, 12.0], "r²SCAN+rVV10": [-1.22, 0.09, 11.7, 11.9, 12.0], "optB88-vdW": [-0.95, 0.06, 12.0, 12.2, 12.2], "RPBE": [-0.67, 0.01, 12.6, 12.6, 12.7], "bonds_at_the_saddle": "Mo–C 2.49 Å", "log10_prefactor": 12.7}, {"step": "Mo(CO)5* → Mo(CO)4* + CO*", "rev-vdW-DF2": [-0.93, 0.13, 11.1, 11.4, 11.6], "r²SCAN+rVV10": [-1.0, 0.17, 10.6, 11.0, 11.3], "optB88-vdW": [-0.92, 0.07, 11.7, 11.9, 12.0], "RPBE": [-1.14, 0.0, 13.0, 13.1, 13.1], "bonds_at_the_saddle": "Mo–C 2.75 Å", "log10_prefactor": 12.5}, {"step": "Mo(CO)4* → Mo(CO)3* + CO*", "rev-vdW-DF2": [-0.21, 0.06, 12.3, 12.4, 12.5], "r²SCAN+rVV10": [-0.11, 0.07, 12.2, 12.4, 12.5], "optB88-vdW": [-0.22, 0.05, 12.4, 12.5, 12.6], "RPBE": [-0.68, 0.01, 12.9, 12.9, 12.9], "bonds_at_the_saddle": "Mo–C 2.78 Å", "log10_prefactor": 13.0}, {"step": "Mo(CO)3* → Mo(CO)2* + CO*", "rev-vdW-DF2": [-0.11, 0.19, 9.7, 9.8, 10.0], "r²SCAN+rVV10": [-0.17, 0.01, 11.6, 11.5, 11.4], "optB88-vdW": [0.08, 0.32, 8.3, 8.7, 9.0], "RPBE": [0.66, 0.96, 1.4, 3.0, 4.2], "bonds_at_the_saddle": "Mo–C 2.60 Å", "log10_prefactor": 11.5}, {"step": "Mo(CO)2* → Mo(CO)* + CO*", "rev-vdW-DF2": [0.11, 0.39, 9.4, 10.2, 10.7], "r²SCAN+rVV10": [0.08, 0.34, 9.9, 10.6, 11.0], "optB88-vdW": [0.12, 0.36, 9.8, 10.4, 10.9], "RPBE": [0.05, 0.28, 10.5, 11.1, 11.5], "bonds_at_the_saddle": "Mo–C 3.41 Å", "log10_prefactor": 13.6}, {"step": "Mo(CO)* → Mo* + CO*", "rev-vdW-DF2": [-0.26, 0.13, 11.1, 11.3, 11.5], "r²SCAN+rVV10": [-0.15, 0.2, 10.3, 10.7, 11.0], "optB88-vdW": [-0.23, 0.13, 11.1, 11.3, 11.5], "RPBE": [-0.24, 0.17, 10.7, 11.0, 11.2], "bonds_at_the_saddle": "Mo–C 2.43 Å", "log10_prefactor": 12.5}, {"step": "CO* → CO(g)", "times": "6", "rev-vdW-DF2": [2.03, 2.03, -5.0, -1.3, 1.3], "r²SCAN+rVV10": [2.18, 2.18, -6.6, -2.6, 0.1], "optB88-vdW": [1.92, 1.92, -3.8, -0.3, 2.1], "RPBE": [1.42, 1.42, 1.5, 4.0, 5.8], "log10_prefactor": 16.6}, {"step": "Mo* → Mo(s)", "reaction_energy_eV": {"rev-vdW-DF2": -0.21, "r²SCAN+rVV10": -0.24, "optB88-vdW": -0.19, "RPBE": -0.17}}]}]}, "competing_reactions": {"fastest_steps_of_each_reactant_and_ligand": {"Mo(CO)6*": [{"step": "Mo(CO)6* → Mo(CO)5* + CO*", "values": "as above"}, {"step": "Mo(CO)6* → Mo(CO)6(g)", "rev-vdW-DF2": [4.41, 4.41, -27.4, -19.1, -13.3], "r²SCAN+rVV10": [5.01, 5.01, -33.8, -24.4, -17.8], "optB88-vdW": [4.12, 4.12, -24.3, -16.6, -11.2], "RPBE": [1.82, 1.82, 0.2, 3.7, 6.1], "log10_prefactor": 19.7}], "CH3OH*": [{"step": "CH3OH* → CH3O* + H*", "rev-vdW-DF2": [-1.11, 0.43, 10.4, 10.8, 11.2], "r²SCAN+rVV10": [-1.26, 0.49, 9.7, 10.3, 10.7], "optB88-vdW": [-1.16, 0.43, 10.3, 10.8, 11.1], "RPBE": [-0.92, 0.54, 9.2, 9.9, 10.4], "bonds_at_the_saddle": "O–H 1.31 Å", "log10_prefactor": 14.6}, {"step": "CH3OH* → CH3OH(g)", "rev-vdW-DF2": [0.91, 0.91, 6.9, 8.4, 9.4], "r²SCAN+rVV10": [1.03, 1.03, 5.5, 7.3, 8.5], "optB88-vdW": [0.93, 0.93, 6.6, 8.2, 9.2], "RPBE": [0.39, 0.39, 12.4, 12.9, 13.1], "log10_prefactor": 16.3}, {"step": "CH3OH* → CH2OH* + H*", "rev-vdW-DF2": [-0.33, 0.81, 5.3, 6.5, 7.4], "r²SCAN+rVV10": [-0.47, 0.86, 4.8, 6.1, 7.1], "optB88-vdW": [-0.28, 0.88, 4.6, 5.9, 6.9], "RPBE": [-0.07, 0.92, 4.1, 5.6, 6.6], "bonds_at_the_saddle": "C–H 1.48 Å", "log10_prefactor": 13.7}], "CO*": [{"step": "CO* → C* + O*", "rev-vdW-DF2": [-0.9, 0.64, 6.4, 7.5, 8.3], "r²SCAN+rVV10": [-0.99, 0.66, 6.3, 7.4, 8.2], "optB88-vdW": [-0.9, 0.64, 6.4, 7.5, 8.3], "RPBE": [-0.62, 0.81, 4.6, 6.0, 7.0], "bonds_at_the_saddle": "C–O 1.76 Å", "log10_prefactor": 13.2}, {"step": "CO* → CO(g)", "values": "as above"}]}, "the_precursor_alone": {"about": "One dose and purge of the precursor on the clean face at 400 °C, in rev-vdW-DF2's simulation.", "gases_given_off_less_taken_up_per_nm2": {"CO(g)": 3200, "Mo(CO)6(g)": -540, "CO2(g)": 0.78}, "left_on_each_nm2": {"O*": 4.8, "C2*": 2.8, "Mo*": 0.97}, "one_of_its_routes": "Mo(CO)6(g) → Mo(s) + 6 CO(g)", "steps": [{"step": "Mo(CO)6(g) → Mo(CO)6*", "values": "as above"}, {"step": "Mo(CO)6* → Mo(CO)5* + CO*", "values": "as above"}, {"step": "Mo(CO)5* → Mo(CO)4* + CO*", "values": "as above"}, {"step": "Mo(CO)4* → Mo(CO)3* + CO*", "values": "as above"}, {"step": "Mo(CO)3* → Mo(CO)2* + CO*", "values": "as above"}, {"step": "Mo(CO)2* → Mo(CO)* + CO*", "values": "as above"}, {"step": "Mo(CO)* → Mo* + CO*", "values": "as above"}, {"step": "CO* → CO(g)", "times": "6", "values": "as above"}, {"step": "Mo* → Mo(s)", "values": "as above"}]}, "by_thermodynamics": {"about": "Each reactant's most favourable overall reaction by itself or with the film, whatever its rate, among the calculated solids and this network's gases, by rev-vdW-DF2's free energy at 300 °C.", "Mo(CO)6": {"reaction": "14 Mo(s) + Mo(CO)6(g) → 6 Mo2C(s) + 3 MoO2(s)", "electronic energy, and free energy at 200, 300 and 400 °C with each gas at 1 bar, in eV": {"rev-vdW-DF2": [-12.88, -11.18, -10.78, -10.4], "r²SCAN+rVV10": [-13.41, -11.72, -11.31, -10.93], "optB88-vdW": [-13.02, -11.33, -10.93, -10.54], "RPBE": [-7.84, -6.15, -5.75, -5.36]}, "agreement": "The functionals agree on the sign at 300 °C, where they differ by up to 5.56 eV, or 57% of its mean size."}, "CH3OH": {"reaction": "5/2 Mo(s) + CH3OH(g) → Mo2C(s) + 1/2 MoO2(s) + 2 H2(g)", "electronic energy, and free energy at 200, 300 and 400 °C with each gas at 1 bar, in eV": {"rev-vdW-DF2": [-1.41, -2.13, -2.19, -2.26], "r²SCAN+rVV10": [-1.32, -2.03, -2.09, -2.16], "optB88-vdW": [-1.53, -2.25, -2.31, -2.38], "RPBE": [-0.63, -1.35, -1.41, -1.48]}, "agreement": "The functionals agree on the sign at 300 °C, where they differ by up to 0.90 eV, or 45% of its mean size."}}, "decomposition_in_the_gas": {"method": "Single points in Gaussian bases in our DFT code, on PBE0-D3(BJ) structures, for the single steps that a search with the learned potential OrbMol-v2 found likeliest. Saddles have transition-state theory's rates, and bonds that break without one a ceiling, from rejoining at every collision. The rates are for 10 Pa of the vapour in 100 Pa of N2, and are forward ones alone, so less is lost where the products rejoin. Surfaces, chains and routes of several steps aren't counted, and can be far faster. Against 5 measured rates of silanes' and aluminium alkyls' eliminations at high pressure, the rates were off by a mean factor of 18.1 in ωB97M-V, 19.8 in PBE0-D3(BJ) and 86.0 in r²SCAN-D4. As free-energy barriers, in ωB97M-V, 8 differences between them of over 0.2 eV (0.68 on average) were 29% off, and 100% had the right sign. So ωB97M-V missed our pass mark (tenfold, with differences under 50% off and 85% right in sign). No transition metal's rate was checked, nor the slowing at low pressure. These rates aren't in the simulation.", "Mo(CO)6": {"fastest_at_400_°C": "Mo(CO)6 → Mo(CO)5 + CO", "log10 of a ceiling on the calculated channels' forward rate per second at 200, 300 and 400 °C": {"ωB97M-V": [1.6, 4.4, 5.6], "PBE0-D3(BJ)": [0.0, 3.2, 5.1], "r²SCAN-D4": [0.0, 3.2, 5.1], "ωB97M(2)": [0.3, 3.5, 5.2], "CCSD(T)": [1.2, 4.1, 5.5]}}, "CH3OH": {"fastest_at_400_°C": "CH3OH → CH3 + OH", "log10 of a ceiling on the calculated channels' forward rate per second at 200, 300 and 400 °C": {"ωB97M-V": [-27.2, -20.1, -15.0], "PBE0-D3(BJ)": [-26.3, -19.3, -14.4], "r²SCAN-D4": [-24.5, -17.9, -13.2], "ωB97M(2)": [-27.5, -20.3, -15.2], "CCSD(T)": [-26.8, -19.7, -14.8]}}}}, "simulated_growth": {"about": "Simulated every 25 °C. Growth is the metal's atoms a nm² in the last cycle, and counts from 0.15. It's unlimited, as in chemical vapour deposition, if it's over 30 or if a dose of the precursor by itself still deposits over a quarter as much after 200 to 1,900 s of it, on the shared steps, which lack any traps or routes that this cycle's add. That deposit may then still be changing, by tenfold or more. What one reactant deposits otherwise is named at about that share, and etching is a net loss of the metal. Such rates assume an endless supply of gas. Self-limited growth needn't be saturated, since the cycle may clear the residues that stop a reactant by itself. A window is where growth is self-limited, the metal's share of the deposit is within 9 at.% of the film's, the precursor doesn't go on depositing with its residues, and no foreign solid is named. One is named only if it's favoured at the end of every dose (in unlimited growth, of the precursor's), among the elements and the incomplete set of compounds, nearly all binary, that were calculated. The face also has to hold over one atom a nm² of each of its foreign elements, even if only in whole ligands, so a solid may be favoured within a window too. Of several, the one that gains most for each of its atoms is named, though another may be more stable. All four functionals put every checked deposition from a halide, a carbonyl or RuO4 too far uphill, by about half of its enthalpy's mean size, so a lack of growth, or etching, may be false even where they agree.", "doubt": "The precursor's carbon has no sink in the model's main runs, so any that stays shuts the face, and limits the growth by assumption. A lack of deposition by the precursor alone, or a window's upper end, is therefore no sign that it's stable. In the other limit, if its carbon can also become graphite with no barrier, which may be too easy, the precursor alone first goes on depositing at 100 °C in rev-vdW-DF2. Only bare C atoms and chains become graphite, so any other fragments can jam the face, and delay that by over 100 K. In r²SCAN+rVV10 the equations couldn't be integrated at some temperatures up to 400 °C, which count as giving no growth.", "rev-vdW-DF2": {"outcomes": {"50 to 75 °C": "no growth of Mo, with solid MoC favoured", "100 to 200 °C": "no growth of Mo, with solid MoC favoured; the precursor by itself deposits more if its residues can form Mo2C", "225 to 275 °C": "unlimited growth, with solid MoC favoured; the precursor by itself deposits more if its residues can form Mo2C", "300 °C": "unlimited growth, with solid C favoured; the precursor by itself deposits more if its residues can form Mo2C", "325 to 650 °C": "unlimited growth, with solid MoC favoured; the precursor by itself deposits more if its residues can form Mo2C"}, "°C": [100, 150, 200, 250, 300, 350, 400], "Mo in a cycle": [0, 0.025, 0, 3.5, 4.4, 3.7, 6.2], "Mo from the precursor alone, with no sink for its carbon": [0.16, 2.2, 3.1, 27, 50, 29, 18], "the same if its residues can form solids": [0.72, 13, 310, 3900, 35000, 130000, 110000], "Mo from the precursor alone, if its residues can form solids, and its carbon graphite, with no barrier": [0.73, 14, 320, 4600, 42000, 130000, 110000], "still_changing_in_the_last_cycle": "150 and 225 to 500 °C", "earlier_cycles_that_did_grow_where_the_last_doesn't,_if_ten_or_more": {"175 °C": 19, "200 °C": 13}, "C left in broken ligands by its first dose": [3.2, 5.4, 5.5, 6.4, 6.5, 5.7, 5.6], "at_200_°C_where_the_cycles_give_no_growth": {"left_on_each_nm2": {"O*": 11, "C2*": 5.8, "Mo*": 0.22}, "most_limiting_step": "Mo(CO)6* → Mo(CO)5* + CO*, in the dose and purge of Mo(CO)6. Its barrier on the bare face is 0.09 eV. Made ten times faster both ways, it raises the growth a few cycles later from 0.0038 to 0.028, the most of 14 tried that pile up no residue. Over the last 20 of 200 more cycles the mean growth is 0.011 with that haste, and 0.0029 without."}}, "r²SCAN+rVV10": {"outcomes": {"50 °C": "no growth of Mo, with solid C favoured", "75 °C": "no growth of Mo, with solid MoC favoured", "100 to 200 °C": "no growth of Mo, with solid MoC favoured; the precursor by itself deposits more if its residues can form Mo2C", "225 °C": "no growth of Mo, with solid C favoured; the precursor by itself deposits more if its residues can form Mo2C", "250 to 300 °C": "unlimited growth, with solid MoC favoured; the precursor by itself deposits more if its residues can form Mo2C", "325 to 350 °C": "unlimited growth, with solid C favoured; the precursor by itself deposits more if its residues can form Mo2C", "375 °C": "the equations couldn't be integrated", "400 to 550 °C": "unlimited growth, with solid C favoured; the precursor by itself deposits more if its residues can form Mo2C", "575 to 650 °C": "unlimited growth, with solid MoC favoured; the precursor by itself deposits more if its residues can form Mo2C"}, "°C": [100, 150, 200, 250, 300, 350, 400], "Mo in a cycle": [0, 0.029, 0.066, 0.34, 2.3, 3.4, 3.2], "Mo from the precursor alone, with no sink for its carbon": [0.1, 0.5, 4.0, 0.75, 6.4, 14, 13], "the same if its residues can form solids": [0.15, 5.0, 82, 1300, 3300, 66000, 120000], "Mo from the precursor alone, if its residues can form solids, and its carbon graphite, with no barrier": [0.15, 5.6, 91, 1500, 16000, 120000, 120000], "still_changing_in_the_last_cycle": "175 to 350 and 400 to 550 °C", "earlier_cycles_that_did_grow_where_the_last_doesn't,_if_ten_or_more": {"175 °C": 31, "200 °C": 59, "225 °C": 31}, "C left in broken ligands by its first dose": [1.5, 5.5, 5.6, 6.8, 9.9, 11, 10], "at_225_°C_where_the_cycles_give_no_growth": {"left_on_each_nm2": {"O*": 11, "C2*": 5.8, "Mo*": 0.13, "H*": 0.12}, "most_limiting_step": "None was confirmed. Making Mo(CO)6* → Mo(CO)5* + CO* ten times faster both ways raises the growth a few cycles later from 0.016 to 0.099, the most of 13 tried that pile up no residue, but that gain fades. Over the last 20 of 200 more cycles the mean growth is 0.0082 with that haste, and 0.0016 without. No other step was followed so long."}}, "optB88-vdW": {"outcomes": {"50 °C": "no growth of Mo, with solid C favoured", "75 °C": "no growth of Mo, with solid MoC favoured", "100 to 125 °C": "no growth of Mo, with solid MoC favoured; the precursor by itself deposits more if its residues can form MoO2", "150 to 200 °C": "no growth of Mo, with solid C favoured; the precursor by itself deposits more if its residues can form Mo2C", "225 to 250 °C": "unlimited growth, with solid C favoured; the precursor by itself deposits more if its residues can form Mo2C", "275 °C": "unlimited growth, with solid MoC favoured; the precursor by itself deposits more if its residues can form Mo2C", "300 to 525 °C": "unlimited growth, with solid C favoured; the precursor by itself deposits more if its residues can form Mo2C", "550 to 650 °C": "unlimited growth, with solid MoC favoured; the precursor by itself deposits more if its residues can form Mo2C"}, "°C": [100, 150, 200, 250, 300, 350, 400], "Mo in a cycle": [0, 0, 0, 1.9, 12, 9.0, 18], "Mo from the precursor alone, with no sink for its carbon": [0.16, 1.1, 2.0, 41, 160, 100, 57], "the same if its residues can form solids": [0.42, 8.8, 190, 3000, 28000, 120000, 120000], "Mo from the precursor alone, if its residues can form solids, and its carbon graphite, with no barrier": [0.42, 8.8, 190, 3000, 28000, 120000, 120000], "still_changing_in_the_last_cycle": "225 to 500 °C", "C left in broken ligands by its first dose": [2.3, 5.3, 5.3, 5.4, 5.5, 5.3, 5.1], "at_200_°C_where_the_cycles_give_no_growth": {"left_on_each_nm2": {"O*": 11, "C2*": 5.8, "Mo*": 0.31}, "most_limiting_step": "C* + O* → CO*, in the dose and purge of Mo(CO)6. Its barrier on the bare face is 1.55 eV. Made ten times faster both ways, it raises the growth a few cycles later from 0.0011 to 0.018, the most of 16 tried that pile up no residue. Over the last 20 of 200 more cycles the mean growth is 0.024 with that haste, and 0.001 without."}}, "RPBE": {"outcomes": {"50 to 200 °C": "no growth of Mo, with solid Mo2C favoured", "225 to 250 °C": "no growth of Mo, with solid Mo2C favoured; the precursor by itself deposits more if its residues can form Mo2C", "275 °C": "unlimited growth, with solid Mo2C favoured; the precursor by itself deposits more if its residues can form Mo2C", "300 to 600 °C": "unlimited growth, with solid Mo2C favoured", "625 to 650 °C": "unlimited growth, with solid Mo2C favoured; the precursor by itself deposits more if its residues can form Mo2C"}, "°C": [100, 150, 200, 250, 300, 350, 400], "Mo in a cycle": [0.057, 0.0056, 0.0084, 0.14, 0.93, 8.8, 21], "Mo from the precursor alone, with no sink for its carbon": [0, 0.0063, 0.07, 0.17, 1.1, 5.0, 22], "the same if its residues can form solids": [0, 0.01, 0.11, 0.48, 0.17, 0.1, 0.28], "Mo from the precursor alone, if its residues can form solids, and its carbon graphite, with no barrier": [0, 0.011, 0.12, 0.31, 0.15, 0.098, 0.3], "still_changing_in_the_last_cycle": "250 to 500 and 575 to 600 °C", "earlier_cycles_that_did_grow_where_the_last_doesn't,_if_ten_or_more": {"250 °C": 71}, "C left in broken ligands by its first dose": [0.63, 4.9, 4.9, 4.9, 4.9, 4.8, 4.8], "at_250_°C_where_the_cycles_give_no_growth": {"left_on_each_nm2": {"O*": 9.0, "C2*": 5.7, "Mo*": 0.79, "C*": 0.12}, "most_limiting_step": "Mo(CO)3* → Mo(CO)2* + CO*, in the dose and purge of Mo(CO)6. Its barrier on the bare face is 0.96 eV. Made ten times faster both ways, it raises the growth a few cycles later from 0.14 to 0.45, the most of 13 tried that pile up no residue. Over the last 20 of 200 more cycles the mean growth is 0.38 with that haste, and 0.11 without."}}, "rev-vdW-DF2, if every adsorbate crowds every other": {"50 to 75 °C": "no growth of Mo, with solid MoC favoured", "100 to 650 °C": "unlimited growth, with solid MoC favoured; the precursor by itself deposits more if its residues can form Mo2C"}}, "one_simulated_cycle": {"about": "Cycle 100 of rev-vdW-DF2's simulation at 225 °C, on each nm². Only the largest amounts are given.", "doses": [{"dose": "Mo(CO)6", "gases_given_off_less_taken_up": {"CO(g)": 11, "Mo(CO)6(g)": -1.8}, "left_after_its_purge": {"O*": 11, "C2*": 5.8, "Mo*": 0.28}}, {"dose": "CH3OH", "gases_given_off_less_taken_up": {"H2(g)": 12, "CH3OH(g)": -5.8, "CO(g)": 5.8, "HCHO(g)": 0.015}, "left_after_its_purge": {"O*": 11, "C2*": 5.8, "Mo*": 0.28}}]}, "simulated_window_up_to_400_°C": {"rev-vdW-DF2": "none", "r²SCAN+rVV10": "none", "optB88-vdW": "none", "RPBE": "none", "agreement": "No functional has one.", "rev-vdW-DF2, if every adsorbate crowds every other": "none"}}